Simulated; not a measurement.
{"formula": "La5Mg2Sn", "space_group": "I4/mmm", "property": "Bader charges", "method": {"name": "r²SCAN, with Bader's analysis of the density", "program": "our DFT code", "known_error": "In our tests on over 100 crystals, our DFT code's and VASP's mean charges of an element differed by 0.01 e in the median, and by about 0.3 e at most, in perchlorates, where our DFT code's match a calculation with all the electrons."}, "notes": ["Sites are numbered by element in the order of the structure's list, and are given only where an element's atoms differ by 0.05 e or more.", "A Bader charge is not an oxidation state: in a salt it's usually smaller, and in an alloy it also counts how the atoms share the space.", "Our own script averages the atoms' charges, and gives any maximum of the density on a bond between two like atoms of a non-metal or metalloid to those atoms.", "Electrons between the atoms, as in an electride, count as an atom's unless the density has a maximum there.", "The values leave out spin–orbit coupling.", "The remaining notes are on the crystal's structure and ground state.", "r²SCAN can give a metal moments that are too large, or that the real one lacks, and can choose the wrong order."], "structure": {"cell": {"a": 8.32, "c": 7.482}, "sites": [["La", "2a", 0, 0, 0], ["La", "8f", 0.25, 0.25, 0.25], ["Mg", "4c", 0, 0.5, 0], ["Sn", "2b", 0, 0, 0.5]], "relaxed_in": "r²SCAN", "starting_structure": "a calculated one from the Alexandria database"}, "values": {"mean_charges_e": {"La": 0.55, "Mg": -0.42, "Sn": -1.92}, "charges_of_unlike_sites_e": {"La1": 0.11, "La2": 0.66}, "mean_basin_volumes_Å3": {"La": 31.6, "Mg": 28.6, "Sn": 43.8}}, "ground_state": {"method": "r²SCAN", "program": "our DFT code", "energy_above_hull_meV_per_atom": 90, "magnetic_order": "antiferromagnetic"}, "notes_on_the_results": {"notes": ["The remaining notes are on the crystal's structure and ground state.", "Another structure of this formula, one built by analogy with a form of La₅Zn₂Sn, in space group I4/mcm, lies 17 meV per atom below the crystal."]}, "run_times": {"this_property": ["Our DFT code, r²SCAN single point with Bader charges (16 atoms, 180 k-points, spin-polarised): 43 s on 16 vCPUs (AMD EPYC)."]}}